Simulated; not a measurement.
{"formula": "CsZnUS3", "space_group": "Cmcm", "property": "Bader charges", "method": {"name": "r²SCAN+rVV10, with Bader's analysis of the density", "program": "our DFT code", "known_error": "In our tests on over 100 crystals, our DFT code's and VASP's mean charges of an element differed by 0.01 e in the median, and by about 0.3 e at most, in perchlorates, where our DFT code's match a calculation with all the electrons."}, "notes": ["A Bader charge is not an oxidation state: in a salt it's usually smaller, and in an alloy it also counts how the atoms share the space.", "Our own script averages the atoms' charges, and gives any maximum of the density on a bond between two like atoms of a non-metal or metalloid to those atoms.", "The values leave out spin–orbit coupling.", "The remaining notes are on the crystal's structure and ground state.", "A partly filled 5f shell has several states in r²SCAN, and a calculation can end in one that is up to 0.1 eV per atom above the lowest, with another gap and another ranking of the magnetic orders.", "The ground state's moments on uranium are the spins alone, without the orbital moments that spin–orbit coupling brings. The real moments on uranium, and their order, may be quite different, or they may vanish.", "r²SCAN puts the filled 5f levels of uranium too high and the empty ones too low, so the real gap may be much wider than r²SCAN's.", "r²SCAN+rVV10 can choose the wrong magnetic order, or give one to a crystal that really has none."], "caution": "The crystal's structure or ground state is in some doubt; see the notes after the results.", "structure": {"cell": {"a": 4.08, "b": 15.193, "c": 10.864}, "sites": [["Cs", "4c", 0, 0.262, 0.25], ["Zn", "4c", 0, 0.5416, 0.25], ["U", "4a", 0, 0, 0], ["S", "4c", 0, 0.9509, 0.25], ["S", "8f", 0, 0.3813, 0.5676]], "relaxed_in": "r²SCAN+rVV10", "starting_structure": "a calculated one from the Open Quantum Materials Database"}, "values": {"mean_charges_e": {"Cs": 0.82, "Zn": 0.85, "U": 1.91, "S": -1.19}, "mean_basin_volumes_Å3": {"Cs": 37.3, "Zn": 13.2, "U": 21.3, "S": 32.2}}, "ground_state": {"method": "r²SCAN+rVV10", "program": "our DFT code", "energy_above_hull_meV_per_atom": 24, "magnetic_order": "ferromagnetic", "kind_of_order_is_decided_in_this_method": false}, "notes_on_the_results": {"notes": ["The remaining notes are on the crystal's structure and ground state.", "The magnetic order is undecided, since the lowest states are too close to rank with confidence."]}, "run_times": {"this_property": ["Our DFT code, r²SCAN+rVV10 single point with Bader charges (12 atoms, 320 k-points, spin-polarised): 3.5 min on 16 vCPUs (Intel Xeon)."]}}